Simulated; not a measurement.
{"series": "Ions by the loss of H from SiH₄₋ₙIₙ, in the gas", "what_changes": "the number of H ligands that I replaces, n", "about": "These values are gathered from the members' own records, and the series may have further members that aren't given here. A pair of members is compared in the methods that have both. The methods disagree on it if two put it in opposite orders, each by more than any stated margin, and it's otherwise too close to tell if one is within that margin. Signs are counted likewise. A percentage is null where the mean size is within the margin. Agreement between methods doesn't show that they're right.", "quantities": [{"quantity": "the threshold at 0 K of dissociative attachment, with the electron on what is lost, in eV", "methods_and_checks": ["A threshold is the least energy that an electron has to bring for the parts at rest, with no barrier or resonance calculated, and a negative one means that the step gives out energy. Single points in PySCF, in a triple-zeta basis with diffuse functions (quadruple zeta for CCSD(T)), on ωB97X-D3(BJ) structures, with a shared spin–orbit shift and, unless the value is vertical, zero-point energy. A member may never have been made. Each ion has the lowest form that any start reached. Other isomers weren't searched for, and may lie lower. Thresholds of attachment aren't checked against measurements."], "members": [{"member": "e⁻ + SiH4 → SiH3 + H⁻", "ωB97M-V": 3.16, "PBE0-D3(BJ)": 3.12, "r²SCAN-D4": 3.03, "B2GP-PLYP-D3(BJ)": 3.31, "CCSD(T)": 3.17}, {"member": "e⁻ + SiH3I → SiH2I + H⁻", "ωB97M-V": 3.06, "PBE0-D3(BJ)": 3.02, "r²SCAN-D4": 2.92, "B2GP-PLYP-D3(BJ)": 3.2, "CCSD(T)": 3.09}, {"member": "e⁻ + SiH2I2 → SiHI2 + H⁻", "ωB97M-V": 2.94, "PBE0-D3(BJ)": 2.89, "r²SCAN-D4": 2.79, "B2GP-PLYP-D3(BJ)": 3.06, "CCSD(T)": 2.97}], "agreement": {"margin": 0.05, "all methods": {"on_each_member's_sign": {"agree": 3, "disagree": 0}, "on_each_pair's_order": {"agree": 3, "disagree": 0}}, "PBE0-D3(BJ) against ωB97M-V": {"on_each_member's_sign": {"agree": 3, "disagree": 0}, "on_each_pair's_order": {"agree": 3, "disagree": 0}, "mean_difference": -0.0433, "mean_absolute_difference_as_percent_of_the_mean_size": 1.4, "mean_absolute_difference_in_changes_between_members_as_percent_of_their_mean_size": 4.5}, "r²SCAN-D4 against ωB97M-V": {"on_each_member's_sign": {"agree": 3, "disagree": 0}, "on_each_pair's_order": {"agree": 3, "disagree": 0}, "mean_difference": -0.14, "mean_absolute_difference_as_percent_of_the_mean_size": 4.6, "mean_absolute_difference_in_changes_between_members_as_percent_of_their_mean_size": 9.1}, "B2GP-PLYP-D3(BJ) against ωB97M-V": {"on_each_member's_sign": {"agree": 3, "disagree": 0}, "on_each_pair's_order": {"agree": 3, "disagree": 0}, "mean_difference": 0.137, "mean_absolute_difference_as_percent_of_the_mean_size": 4.5, "mean_absolute_difference_in_changes_between_members_as_percent_of_their_mean_size": 13.6}, "CCSD(T) against ωB97M-V": {"on_each_member's_sign": {"agree": 3, "disagree": 0}, "on_each_pair's_order": {"agree": 3, "disagree": 0}, "mean_difference": 0.0233, "mean_absolute_difference_as_percent_of_the_mean_size": 0.8, "mean_absolute_difference_in_changes_between_members_as_percent_of_their_mean_size": 9.1}}}, {"quantity": "the threshold at 0 K of dissociative ionisation, in eV", "methods_and_checks": ["A threshold is the least energy that an electron has to bring for the parts at rest, with no barrier or resonance calculated, and a negative one means that the step gives out energy. Single points in PySCF, in a triple-zeta basis with diffuse functions (quadruple zeta for CCSD(T)), on ωB97X-D3(BJ) structures, with a shared spin–orbit shift and, unless the value is vertical, zero-point energy. A member may never have been made. Each ion has the lowest form that any start reached. Other isomers weren't searched for, and may lie lower. The check that follows covers only the members that are marked as within it. On 16 measured thresholds of dissociative ionisation (of halomethanes, three hydrides and three carbonyls), ωB97M-V is off by a mean of 0.25 eV (2.1%), which passes the limit of 3% that was set beforehand, as do its trends."], "members": [{"member": "e⁻ + SiH4 → SiH3⁺ + H + 2 e⁻", "ωB97M-V": 11.89, "PBE0-D3(BJ)": 11.93, "r²SCAN-D4": 12.05, "B2GP-PLYP-D3(BJ)": 11.83, "CCSD(T)": 11.99}, {"member": "e⁻ + SiH3I → SiH2I⁺ + H + 2 e⁻", "ωB97M-V": 11.39, "PBE0-D3(BJ)": 11.33, "r²SCAN-D4": 11.39, "B2GP-PLYP-D3(BJ)": 11.29, "CCSD(T)": 11.42}, {"member": "e⁻ + SiH2I2 → SiHI2⁺ + H + 2 e⁻", "ωB97M-V": 11.04, "PBE0-D3(BJ)": 10.92, "r²SCAN-D4": 10.94, "B2GP-PLYP-D3(BJ)": 10.89, "CCSD(T)": 11.03}], "agreement": {"margin": 0.05, "all methods": {"on_each_member's_sign": {"agree": 3, "disagree": 0}, "on_each_pair's_order": {"agree": 3, "disagree": 0}}, "PBE0-D3(BJ) against ωB97M-V": {"on_each_member's_sign": {"agree": 3, "disagree": 0}, "on_each_pair's_order": {"agree": 3, "disagree": 0}, "mean_difference": -0.0467, "mean_absolute_difference_as_percent_of_the_mean_size": 0.6, "mean_absolute_difference_in_changes_between_members_as_percent_of_their_mean_size": 18.8}, "r²SCAN-D4 against ωB97M-V": {"on_each_member's_sign": {"agree": 3, "disagree": 0}, "on_each_pair's_order": {"agree": 3, "disagree": 0}, "mean_difference": 0.02, "mean_absolute_difference_as_percent_of_the_mean_size": 0.8, "mean_absolute_difference_in_changes_between_members_as_percent_of_their_mean_size": 30.6}, "B2GP-PLYP-D3(BJ) against ωB97M-V": {"on_each_member's_sign": {"agree": 3, "disagree": 0}, "on_each_pair's_order": {"agree": 3, "disagree": 0}, "mean_difference": -0.103, "mean_absolute_difference_as_percent_of_the_mean_size": 0.9, "mean_absolute_difference_in_changes_between_members_as_percent_of_their_mean_size": 10.6}, "CCSD(T) against ωB97M-V": {"on_each_member's_sign": {"agree": 3, "disagree": 0}, "on_each_pair's_order": {"agree": 3, "disagree": 0}, "mean_difference": 0.04, "mean_absolute_difference_as_percent_of_the_mean_size": 0.4, "mean_absolute_difference_in_changes_between_members_as_percent_of_their_mean_size": 12.9}}}, {"quantity": "the threshold at 0 K of dissociative attachment, with the electron on what remains, in eV", "methods_and_checks": ["A threshold is the least energy that an electron has to bring for the parts at rest, with no barrier or resonance calculated, and a negative one means that the step gives out energy. Single points in PySCF, in a triple-zeta basis with diffuse functions (quadruple zeta for CCSD(T)), on ωB97X-D3(BJ) structures, with a shared spin–orbit shift and, unless the value is vertical, zero-point energy. A member may never have been made. Each ion has the lowest form that any start reached. Other isomers weren't searched for, and may lie lower. Thresholds of attachment aren't checked against measurements."], "members": [{"member": "e⁻ + SiH4 → SiH3⁻ + H", "ωB97M-V": 2.47, "PBE0-D3(BJ)": 2.39, "r²SCAN-D4": 2.44, "B2GP-PLYP-D3(BJ)": 2.57, "CCSD(T)": 2.52}, {"member": "e⁻ + SiH3I → SiH2I⁻ + H", "ωB97M-V": 1.57, "PBE0-D3(BJ)": 1.53, "r²SCAN-D4": 1.59, "B2GP-PLYP-D3(BJ)": 1.65, "CCSD(T)": 1.63}, {"member": "e⁻ + SiH2I2 → SiHI2⁻ + H", "ωB97M-V": 0.82, "PBE0-D3(BJ)": 0.81, "r²SCAN-D4": 0.88, "B2GP-PLYP-D3(BJ)": 0.88, "CCSD(T)": 0.89}], "agreement": {"margin": 0.05, "all methods": {"on_each_member's_sign": {"agree": 3, "disagree": 0}, "on_each_pair's_order": {"agree": 3, "disagree": 0}}, "PBE0-D3(BJ) against ωB97M-V": {"on_each_member's_sign": {"agree": 3, "disagree": 0}, "on_each_pair's_order": {"agree": 3, "disagree": 0}, "mean_difference": -0.0433, "mean_absolute_difference_as_percent_of_the_mean_size": 2.7, "mean_absolute_difference_in_changes_between_members_as_percent_of_their_mean_size": 4.2}, "r²SCAN-D4 against ωB97M-V": {"on_each_member's_sign": {"agree": 3, "disagree": 0}, "on_each_pair's_order": {"agree": 3, "disagree": 0}, "mean_difference": 0.0167, "mean_absolute_difference_as_percent_of_the_mean_size": 2.3, "mean_absolute_difference_in_changes_between_members_as_percent_of_their_mean_size": 5.5}, "B2GP-PLYP-D3(BJ) against ωB97M-V": {"on_each_member's_sign": {"agree": 3, "disagree": 0}, "on_each_pair's_order": {"agree": 3, "disagree": 0}, "mean_difference": 0.08, "mean_absolute_difference_as_percent_of_the_mean_size": 4.9, "mean_absolute_difference_in_changes_between_members_as_percent_of_their_mean_size": 2.4}, "CCSD(T) against ωB97M-V": {"on_each_member's_sign": {"agree": 3, "disagree": 0}, "on_each_pair's_order": {"agree": 3, "disagree": 0}, "mean_difference": 0.06, "mean_absolute_difference_as_percent_of_the_mean_size": 3.7, "mean_absolute_difference_in_changes_between_members_as_percent_of_their_mean_size": 1.2}}}]}